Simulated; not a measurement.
{"formula": "YVO4", "space_group": "Cmcm", "property": "point defect", "of": {"defect": "Cl on O's site", "site": ["O", "8f", 0, 0.2555, 0.0582]}, "method": {"name": "r²SCAN supercell at one k-point, searched from several starting structures in PBEsol, relaxed in VASP, given its energies by single points in our DFT code, corrected for its size, and set against HSE06's band edges", "program": "VASP 6.6.1 for the supercells' structures, with our DFT code for their energies, our DFT code for the band edges and the permittivity, and pydefect 0.10.1 for the correction", "known_error": "Twenty donors' levels were 0.15 eV from measured ones on average, but the seven deeper than 0.1 eV were 0.4 off and the worst 1.4; formation energies were 0.5 eV off for Schottky and Frenkel pairs, nearly all in halides, and a like calculation of neutral oxygen vacancies was 0.8 eV off. All those tests but the oxygen vacancies' had VASP's energies for the supercells, and not our DFT code's. The cells weren't relaxed again in our DFT code, which would usually change the energies only slightly. A capture's relaxation and emission peak are more sensitive to that."}, "notes": ["Charges from +1 to −1 were calculated, in a supercell of 72 atoms whose images lie 9.7 Å apart. There, at one mean-value k-point, away from Γ, VASP relaxed eleven defect structures with PBEsol, and then, with r²SCAN, the best at each charge that the defect held. A relaxation stops, often at its first step in the second functional, once it is predicted to gain under 4 meV more in the first or 8 meV in the second, and that gain is counted. One that runs out of steps may have up to 50 meV left. The size correction (after Kumagai and Oba) uses a static permittivity of 9.8 to 16.8 by axis. Of two sites it is on the one that is lowest at a charge of +1, by 0.19 eV in PBEsol. Its other charges were started only there, and on another site its levels may differ.", "Each charge's spin was chosen at a k-point that splits degenerate levels, and in PBEsol unless another came close there, so a higher one may be the true one. Only the nearest neighbours are listed, so longer bonds may be left out. In such a compound of V, HSE06's gap may be too wide as well as too narrow, and the levels' depths err with it. The edges' error also passes into the formation energies of charged states, and of those with a shallow or localised carrier.", "The remaining notes are on the crystal's structure and ground state.", "In our tests on thirteen oxides of pentavalent V, the gap in r²SCAN was from 13% narrower than the measured one to 30% wider, and more often wider."], "caution": "Some of these results are doubtful; see the notes after them.", "values": {"host_band_gap_eV": 4.88, "stable_charges": [1, 0], "further_charges_may_be_stable": true, "transition_levels": [{"charges": "+1/0", "above_valence_band_eV": 3.45, "below_conduction_band_eV": 1.42}], "formation_energy_with_fermi_level_at_valence_band_top_eV": {"+1": -2.13, "0": 1.32}, "formation_energy_with_fermi_level_in_mid_gap_eV": 0.31, "growth_for_these_energies": {"favours_the_defect": "most", "chemical_potentials_from_elements_at_0_K_eV": {"Cl": -1.2, "O": -2.15}, "in_equilibrium_with": ["Cl₂ gas at 1000 K and 1 bar", "solid V₆O₁₁ from the Materials Project", "solid YOCl from the Materials Project"]}, "unpaired_electrons": {"+1": 0, "0": 1}, "capture_of_a_carrier": {"charge_before": 0, "captures": "hole", "zero_phonon_line_eV": 3.45, "relaxation_energy_eV": 1.2, "mean_phonon_energy_meV": 73, "huang_rhys_factor": 16.4, "classical_barrier_to_nonradiative_capture_eV": 1.05, "emission_peak_if_radiative_eV": 2.25, "emission_width_at_300_K_eV": 0.74}}, "structure": {"cell": {"a": 5.781, "b": 8.639, "c": 7.165}, "sites": [["Y", "4a", 0, 0, 0], ["V", "4c", 0, 0.3648, 0.25], ["O", "8f", 0, 0.2555, 0.0582], ["O", "8g", 0.2452, 0.9757, 0.25]], "relaxed_in": "r²SCAN", "starting_structure": "a calculated one from the Open Quantum Materials Database"}, "ground_state": {"method": "r²SCAN", "program": "our DFT code", "energy_above_hull_meV_per_atom": 97, "magnetic_order": "none"}, "notes_on_the_results": {"notes": ["Aligned by the mean electrostatic potential, HSE06's valence-band top lies 0.68 eV below r²SCAN's, and its conduction-band bottom 0.53 eV above r²SCAN's, whose gap is 3.66 eV with the supercell's settings. Unless it is said below, a deep level stays put while those edges move, so its depth changes by that edge's shift.", "The formation energies and levels are from single points in our DFT code with r²SCAN, at the same k-point, on the structures that VASP relaxed: the perfect cell's and the defect's at charges of +1, 0 and −1. The elements' energies are our DFT code's too, as the chemical potentials are. The structures, the spins, the orbitals that decide which states count and the relaxation that follows a capture are VASP's. So are r²SCAN's own gap and band edges above, and the energy by which the perfect crystal traps a carrier, which therefore compares only roughly with the energies here.", "It isn't clear whether one of its orbitals shifts with a band edge from r²SCAN to HSE06, which leaves its acceptor level (between 4.44 and 4.88 eV above the valence-band top) unsettled.", "At a charge of +1, it has 1 V at 2.19 Å and 1 Y at 2.87 Å, where O had 1 V at 1.67 Å and 1 Y at 2.25 Å, and lies 0.5 Å off the site. At a charge of 0, with one unpaired electron and 86% of the atoms' spin on one V, it has 1 V at 2.27 Å and 1 Y at 2.80 Å, where O had 1 V at 1.67 Å and 1 Y at 2.25 Å, and lies 0.5 Å off the site. At a charge of −1, with two unpaired electrons and 76% of the atoms' spin on one V, it has 1 V at 2.32 Å and 1 Y at 2.78 Å, where O had 1 V at 1.67 Å and 1 Y at 2.25 Å, and lies 0.5 Å off the site.", "At a charge of 0 the defect can capture a hole from the valence-band top, which frees 3.45 eV. The atoms then move, by 2.8 amu^½ Å in mass-weighted distance, and give 1.20 eV to phonons, so the emission peaks at 2.25 eV. Of that relaxation, 0.36 eV is the correction for the cell's size, mostly for the ions' polarisation beyond it. The motion and its forces are only those within the cell. By the forces that set off that motion, the phonons' mean energy is 73 meV, and so the Huang–Rhys factor is 16. That makes the band 0.70 eV wide at half its height in the cold, and 0.74 eV at 300 K. The two states' parabolas cross 1.0 eV up, which is the classical barrier to capture without light. Any error in HSE06's gap passes into these energies. Stiff modes rule the phonons' mean energy, so the Huang–Rhys factor is a lower bound. The hole is taken from its band's edge, though by this method it first traps itself in this crystal, by 0.57 eV, which would lower the zero-phonon line by as much. In our tests in GaN, this method's emission peaks were 0.15 to 0.9 eV too low.", "At a charge of −1, but for the move of the conduction-band bottom to HSE06's, electrons are bound hardly more deeply than in the perfect crystal, if at all, and may lie on the host. So that charge isn't counted. Whether a charge more negative than 0 is stable isn't known, since that turns on an energy that this method can't give.", "These numbers aren't settled, and are only for information. With the Fermi level at the valence-band top, the formation energy came out at 5.76 eV at a charge of −1. Counted from the valence-band top, the runs put the level (0/−1) at 4.44 eV.", "Cl₂ and O₂ are taken as no richer than at 1000 K and 1 bar, and all else is at 0 K. With the Fermi level less than 2.13 eV above the valence-band top its energy is below zero, so it would form until it had pushed the Fermi level back. The supercell's shape and volume were held, and the strain around this Cl reaches its images, so the formation energies may be too high or too low.", "The remaining notes are on the crystal's structure and ground state.", "The crystal lies 97 meV per atom above another structure of this formula, a measured one (COD 9009764) in space group I4_1/amd."]}, "run_times": {"this_property": ["Our DFT code, r²SCAN single point (12 atoms, 48 k-points): 8 s on 4 vCPUs (Intel Xeon).", "Our DFT code, HSE06 single point with band energies (12 atoms, 32 k-points, bands at 1 k-point): 20 s on 16 vCPUs (AMD EPYC).", "Our DFT code, r²SCAN single point with band energies (12 atoms, 120 k-points, bands at 4 k-points): 14 s on 4 vCPUs (Intel Xeon).", "Our DFT code, r²SCAN DFPT Γ-point phonons, permittivity and Born charges with their ground state (12 atoms, 48 k-points, further k-points of its own for the field's response): 18 s on 16 vCPUs (AMD EPYC).", "pydefect, finite-size charge corrections, 13 runs: 2 to 4 s each on 4 vCPUs (AMD EPYC), summing to 40 s.", "Our DFT code, r²SCAN single point, 4 runs (72 atoms, 1 k-point): from 25 s (charged cell) to 63 s (spin-polarised, charged cell) on 4 vCPUs (Intel Xeon), summing to 3.1 min.", "Its runs, timed or not, include those on the perfect crystal, and any on an element, but not those behind its hull of competing phases."]}}